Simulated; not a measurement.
{"formula": "Sr2Sb2O2Se3", "space_group": "C2/m", "property": "band gap under pressure", "method": {"name": "r²SCAN, from cells of slightly less and more volume with the shape and atoms relaxed, at 0 K", "program": "dft", "known_error": "In our tests of r²SCAN on nine mostly stiff crystals without moments, the gap's dE/d ln V was on average 1.0 eV from the measured one and its dE/dP 7 meV per GPa, though a soft crystal's error per GPa can be many times that."}, "notes": ["The slopes leave out spin–orbit coupling, which can change them.", "The remaining notes are on the crystal's structure and ground state.", "A measured crystal that otherwise matches it is reported with a distortion to a lower symmetry, which the calculated one lacks."], "caution": "Some of these results are doubtful; see the notes after them.", "structure": {"cell": {"a": 13.394, "b": 4.036, "c": 9.561, "beta": 123.43}, "sites": [["Sr", "4i", 0.1021, 0, 0.3938], ["Sb", "4i", 0.3082, 0, 0.8553], ["O", "4i", 0.3137, 0, 0.6547], ["Se", "2a", 0, 0, 0], ["Se", "4i", 0.3686, 0, 0.2966]], "relaxed_in": "r²SCAN", "starting_structure": "a calculated one from the Alexandria database"}, "values": {"gap_slope_with_pressure_meV_per_GPa": -37.9, "gap_slope_with_log_volume_eV": 1.53, "least_direct_gap_slope_with_log_volume_eV": 0.81, "hydrostatic_bulk_modulus_GPa": 40.3}, "ground_state": {"method": "r²SCAN", "program": "dft", "energy_above_hull_meV_per_atom": 0, "band_gap_eV": 0.94, "band_gap_with_spin_orbit_eV": 0.88, "magnetic_order": "none"}, "notes_on_the_results": {"notes": ["With 2% less and more volume (steps of 0.02 in ln V), and the shape and atoms relaxed, the pressure changes by +0.86 and −0.75 GPa, which is a bulk modulus of 40.3 GPa. Each 1% of volume changes a by 0.44%, b by 0.22% and c by 0.48%, and the angles too.", "The r²SCAN gap changes by −32 meV when squeezed and by +29 meV when stretched, so dE/d ln V is 1.53 eV and dE/dP is −37.9 meV per GPa.", "The least direct gap changes by −17 meV when squeezed and by +16 meV when stretched, so its dE/d ln V is 0.81 eV and its dE/dP is −20.1 meV per GPa.", "A slope of under 1 eV in the volume is within the method's error, so even its sign is unsure.", "The remaining notes are on the crystal's structure and ground state.", "Without spin–orbit coupling, a narrow gap in r²SCAN of a compound of Sb, Te, Hg or Tl can be too wide as well as too narrow."]}, "run_times": {"this_property": ["r²SCAN relaxation in a fixed cell, 7 runs (9 atoms, 200 k-points): from 13 s (3 steps) to 21 s (5 steps) on 16 vCPUs (AMD EPYC), summing to 2.0 min.", "r²SCAN single point with band energies, 3 runs (9 atoms, 108 k-points, bands at 61 k-points): 22 s each on 4 vCPUs (AMD EPYC), summing to 66 s.", "Together these used 36 vCPU-minutes."]}}